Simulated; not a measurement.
{"formula": "Zr3Pt3In2Al", "space_group": "Amm2", "property": "relaxed structure and formation energy", "method": {"name": "r²SCAN", "program": "dft", "known_error": "On alloys and other crystals with few anions or none in our tests, it missed measured formation enthalpies by 0.05 eV per atom and volumes by 1.5% on average. Its competing phases and elements may have used any of our builds. Put on one zero, their energies agreed within 0.13 meV per atom in nine of ten, but about one magnetic run in fifty ended in another state."}, "notes": ["A learned potential took the relaxation's first steps, and DFT finished it. No distortion of lower symmetry was looked for, except any that an order of spins or orbitals brings, so the crystal may be unstable against one.", "The values with spin–orbit coupling rest on a further run, with no atom moved. All the others leave it out.", "The hull is built from a list of measured and predicted phases of these elements, in the same method. Most of those were relaxed by a learned potential and then loosely by DFT, which in a few left the potential's cell as it was.", "In our tests the cohesive energies of 22 transition metals missed by 0.4 eV per atom on average, and a compound carries its elements' errors in proportion.", "The states at the Fermi level are averaged over about 0.1 eV.", "A label such as Zr1 counts that element's sites, in the structure's order.", "Our list of phases has no other structure of this formula, so none was compared."], "values": {"formation_energy_eV_per_atom": -1.006, "energy_above_hull_meV_per_atom": 0, "cohesive_energy_eV_per_atom": 5.73, "band_gap_eV": 0.0, "states_at_fermi_level_per_eV_per_atom": 0.24, "unenhanced_sommerfeld_coefficient_mJ_per_K2_per_mol_of_atoms": 0.56, "density_g_per_cm3": 10.82, "volume_Å3_per_atom": 19.01, "magnetic_order": "none", "formation_energy_with_spin_orbit_eV_per_atom": -1.002, "band_gap_with_spin_orbit_eV": 0.0, "states_at_fermi_level_with_spin_orbit_per_eV_per_atom": 0.24, "dimensions_of_bonding": 3, "is_polar": true, "nearest_neighbours_Å": {"Pt–Al": 2.52, "Pt–In": 2.75, "Zr–Pt": 2.78}, "neighbours": {"Zr1": "5 Pt (4 at 2.86 and 1 at 3.12 Å), 2 Al at 3.04 Å, 4 In at 3.19 Å and 4 Zr (2 at 3.68 and 2 at 3.76 Å)", "Zr2": "5 Pt (2 at 2.78, 1 at 2.84 and 2 at 3.06 Å), 4 In (2 at 3.10 and 2 at 3.18 Å), 2 Al at 3.13 Å and 3 Zr (2 at 3.68 and 1 at 3.76 Å)", "Pt1": "2 Al at 2.52 Å, 4 In at 2.75 Å and 3 Zr (2 at 2.84 and 1 at 3.12 Å)", "Pt2": "1 Al at 2.63 Å, 6 Zr (2 at 2.78, 2 at 2.86 and 2 at 3.06 Å) and 2 In at 2.78 and 2.80 Å", "In": "4 Pt (2 at 2.75, 1 at 2.78 and 1 at 2.80 Å) and 6 Zr (2 at 3.10, 2 at 3.18 and 2 at 3.19 Å)", "Al": "4 Pt (2 at 2.52 and 2 at 2.63 Å) and 6 Zr (2 at 3.04 and 4 at 3.13 Å)"}, "shortest_distances_of_other_pairs_Å": {"In–Al": 3.32, "In–In": 3.39, "Pt–Pt": 3.68, "Al–Al": 3.68}, "lowest_mixture_of_other_formulas": [{"formula": "ZrPtIn", "space_group": "P-62c", "share_of_atoms": 0.667, "formation_energy_eV_per_atom": -0.932, "structure_is_by_analogy": true}, {"formula": "ZrPtAl", "space_group": "P-62c", "share_of_atoms": 0.333, "formation_energy_eV_per_atom": -1.139, "structure_is_from": "the Materials Project"}], "energy_above_that_mixture_meV_per_atom": -4}, "structure": {"cell": {"a": 3.68, "b": 12.815, "c": 7.256}, "sites": [["Zr", "2a", 0, 0, 0], ["Zr", "4d", 0, 0.1955, 0.387], ["Pt", "2a", 0, 0, 0.5699], ["Pt", "4e", 0.5, 0.1602, 0.1068], ["In", "4e", 0.5, 0.1324, 0.7264], ["Al", "2b", 0.5, 0, 0.3328]], "relaxed_in": "r²SCAN", "before_relaxation": {"source": "a calculated one from the Open Quantum Materials Database", "space_group": "Amm2", "cell": {"a": 3.671, "b": 12.92, "c": 7.325}, "sites": [["Zr", "2a", 0, 0, 0], ["Zr", "4d", 0, 0.1957, 0.3892], ["Pt", "2a", 0, 0, 0.5707], ["Pt", "4e", 0.5, 0.1604, 0.1074], ["In", "4e", 0.5, 0.1326, 0.7276], ["Al", "2b", 0.5, 0, 0.3313]]}}, "notes_on_the_results": {"notes": ["The formation energy is relative to ω-Zr (lower in r²SCAN than its usual form), fcc Pt, tetragonal In and fcc Al.", "No lower state came from starting with parallel spins."]}, "run_times": {"relaxation_and_ground_state": ["The learned potential PET-MAD, first guess at the structure, which DFT may not use (9 atoms): 11 s on 4 vCPUs (AMD EPYC).", "r²SCAN single point, 5 runs (9 atoms): from 12 s (180 k-points, light settings) to 34 s (540 k-points) on 4 vCPUs (AMD EPYC), summing to 1.9 min.", "r²SCAN relaxation (9 atoms, 210 k-points, 5 steps): 12 s on 16 vCPUs (AMD EPYC).", "r²SCAN single point with band energies (9 atoms, 256 k-points, bands at 226 k-points): 19 s on 16 vCPUs (AMD EPYC).", "r²SCAN single point with density of states (9 atoms, 128 k-points, 1,024-point k-mesh for the density of states): 9 s on 16 vCPUs (AMD EPYC).", "r²SCAN+SOC single point with density of states (9 atoms, 128 k-points, 1,024-point k-mesh for the density of states): 40 s on 16 vCPUs (AMD EPYC).", "Together these used 30 vCPU-minutes."]}}